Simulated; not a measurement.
{"formula": "CaUO3", "space_group": "Pmma", "property": "band gap", "method": {"name": "HSE06, without phonons or spin–orbit coupling", "program": "dft", "known_error": "We have no test on such magnets, and in our tests on four magnetic dioxides of actinides HSE06 missed the measured gap by 0.3 eV on average."}, "notes": ["Whether the gap is direct is judged in the zone of the magnetic cell, which is twice as large as the crystal's primitive cell and folds its bands.", "Spin–orbit coupling, which is left out, splits a partly filled f shell, and may change this gap markedly.", "The remaining notes are on the crystal's structure and ground state.", "The ground state's moments on uranium are the spins alone, without the orbital moments that spin–orbit coupling brings. The real moments on uranium, and their order, may be quite different, or they may vanish.", "r²SCAN+U can choose the wrong magnetic order, or give one to a crystal that really has none."], "structure": {"cell": {"a": 7.44, "b": 3.794, "c": 5.548}, "sites": [["Ca", "2a", 0, 0, 0], ["U", "2f", 0.25, 0.5, 0.4596], ["O", "2e", 0.25, 0, 0.2469], ["O", "4j", 0.047, 0.5, 0.7369]], "relaxed_in": "r²SCAN+U (U = 1 eV on uranium)", "starting_structure": "a calculated one from the Alexandria database"}, "values": {"band_gap_eV": 2.29, "gap_type": "indirect, but nearly direct", "least_direct_gap_eV": 2.3, "band_gap_with_spin_orbit_eV": null, "sizes_of_the_largest_moments_within_atomic_spheres_μB": {"U": 1.5}}, "ground_state": {"method": "r²SCAN+U", "program": "dft", "energy_above_hull_meV_per_atom": 87, "band_gap_eV": 1.34, "band_gap_with_spin_orbit_eV": 1.21, "magnetic_order": "antiferromagnetic"}, "notes_on_the_results": {"notes": ["HSE06 with spin–orbit coupling isn't set up here for magnets. The change that the coupling makes in r²SCAN+U would leave a gap of 2.15 eV, but what it does to this partly filled shell there needn't hold in HSE06."]}, "run_times": {"this_property": ["HSE06 single point with band energies, 2 runs (20 atoms, 3×3×3 k-mesh, bands at 5 k-points, spin-polarised): 4.3 to 12 min each on 16 vCPUs (Intel Xeon).", "PBEsol+U single point, 2 runs (20 atoms, 8 k-points, spin-polarised): 7 to 8 s each on 4 vCPUs (AMD EPYC).", "PBEsol+U search for the lowest filling of the orbitals (20 atoms, 8 k-points, spin-polarised, light settings): 27 s on 4 vCPUs (AMD EPYC).", "Together these used 4.4 vCPU-hours."]}}